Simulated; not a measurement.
{"formula": "CuGaS2", "space_group": "I-42d", "property": "how the gap and the moments change with volume and pressure", "method": {"name": "a calculation under pressure, starting from the crystal as relaxed in PBE+D3", "program": "our DFT code", "run_in": "PBE+D3", "as_run": ["Our DFT code calculated the response to pressure, in PBE+D3."], "in_general": "The crystal is held at 2% less and more volume, or 1% if its gap is narrow, with its shape and atoms relaxed, in the ground state's own method and magnetic order. The gap is that method's own, and not a hybrid's. No slope counts where the two sides differ widely, as when another band edge or spin state takes over. Our DFT code or VASP gives each cell's forces, stress, moments and levels. Our DFT code relaxes the atoms, and our own scripts do so for VASP, whose stress they correct for its cutoff. They also choose the cells and take differences."}, "values": {"gap's_slope_with_the_logarithm_of_the_volume_in_eV": -5.11, "gap's_slope_with_pressure_in_meV_per_GPa": 60.4, "least_direct_gap's_slope_with_the_logarithm_of_the_volume_in_eV": -5.11, "growth_of_the_moments_for_1%_more_volume_in_%": null, "bulk_modulus_under_hydrostatic_pressure_in_GPa": 85}, "structure": {"cell": {"a": 5.302, "c": 10.506}, "sites": [["Cu", "4a", 0, 0, 0], ["Ga", "4b", 0, 0, 0.5], ["S", "8d", 0.247, 0.25, 0.125]], "relaxed_in": "PBE+D3", "starting_structure": "a measured one from the Crystallography Open Database"}, "notes_on_the_results": {"notes": ["Our DFT code calculated the response to pressure, in PBE+D3.", "Under pressure: with 2% less and more volume (steps of 0.02 in ln V), and the shape and atoms relaxed, the pressure changes by +1.77 and −1.61 GPa, which is a bulk modulus of 84.6 GPa. Each 1% of volume changes a by 0.34% and c by 0.32%.", "The PBE+D3 gap changes by +103 meV when squeezed and by −101 meV when stretched, so dE/d ln V is −5.11 eV and dE/dP is 60.4 meV per GPa.", "The gap stays direct, so the least direct gap has the same slope."]}, "run_times": {"this_calculation": ["Our DFT code, PBE+D3 relaxation in a fixed cell, 5 runs (8 atoms, 245 k-points): from 7 s (1 step) to 30 s (3 steps) on 4 vCPUs (Intel Xeon), summing to 77 s.", "Our DFT code, PBE+D3 single point with band energies, 3 runs (8 atoms, 147 k-points, bands at 40 k-points): 18 to 25 s each on 4 vCPUs (Intel Xeon), summing to 67 s.", "Together these used 9.6 vCPU-minutes."]}}